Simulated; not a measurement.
{"formula": "K3Mo10O30", "space_group": "C2/m", "property": "relaxed structure and ground state", "method": {"name": "vdW-DF-cx", "program": "VASP 6.6.1", "in_general": "The crystal is relaxed with density functional theory in VASP, a plane-wave PAW code, using vdW-DF-cx, a nonlocal van der Waals functional, with spin. DFT starts from a learned potential's guess (PET-MAD or PET-OMat) where that lies near the starting structure, and from the starting structure too where the guess goes far. A few collinear magnetic orders are tried wherever a moment survives, and the relaxation keeps the starting symmetry unless such an order lowers it. All this is at 0 K, for perfectly ordered crystals, without zero-point energy, spin–orbit coupling or a Hubbard U. VASP gives the energies, forces and stresses, and our own optimiser moves the atoms and the cell, with the stress corrected for the finite cutoff."}, "structure": {"cell": {"a": 18.437, "b": 7.553, "c": 9.976, "beta": 118.36}, "sites": [["K", "2a", 0, 0, 0], ["K", "4i", 0.3142, 0, 0.7796], ["Mo", "4i", 0.2753, 0, 0.3262], ["Mo", "8j", 0.0792, 0.2453, 0.4583], ["Mo", "8j", 0.1384, 0.2504, 0.8456], ["O", "4e", 0.25, 0.25, 0], ["O", "4i", 0.0797, 0, 0.4884], ["O", "4i", 0.1418, 0, 0.8303], ["O", "4i", 0.1821, 0, 0.1642], ["O", "4i", 0.2524, 0, 0.4743], ["O", "4i", 0.3447, 0, 0.1891], ["O", "4i", 0.4135, 0, 0.5061], ["O", "8j", 0.0379, 0.2528, 0.6462], ["O", "8j", 0.0885, 0.2817, 0.9496], ["O", "8j", 0.1003, 0.2479, 0.31], ["O", "8j", 0.185, 0.2568, 0.6614]], "relaxed_in": "vdW-DF-cx", "starting_structure": "a measured one from the Crystallography Open Database", "before_relaxation": {"space_group": "C2/m", "cell": {"a": 18.255, "b": 7.564, "c": 9.894, "beta": 117.6}, "sites": [["K", "2a", 0, 0, 0], ["K", "4i", 0.3118, 0, 0.7803], ["Mo", "4i", 0.2741, 0, 0.3264], ["Mo", "8j", 0.0795, 0.2446, 0.4572], ["Mo", "8j", 0.1385, 0.2501, 0.8463], ["O", "4e", 0.25, 0.25, 0], ["O", "4i", 0.0801, 0, 0.4891], ["O", "4i", 0.1412, 0, 0.8305], ["O", "4i", 0.1809, 0, 0.1633], ["O", "4i", 0.2502, 0, 0.474], ["O", "4i", 0.3437, 0, 0.187], ["O", "4i", 0.4109, 0, 0.5067], ["O", "8j", 0.0379, 0.254, 0.6459], ["O", "8j", 0.0884, 0.2821, 0.9508], ["O", "8j", 0.1014, 0.2444, 0.3085], ["O", "8j", 0.1853, 0.2578, 0.661]]}}, "values": {"volume_Å3_per_atom": 14.21, "density_g_per_cm3": 4.23, "formation_energy_eV_per_atom": -2.084, "band_gap_eV": 0.0, "magnetic_order": "none"}, "measured": ["Measured at an unlisted temperature: a = 18.255 Å, b = 7.564 Å, c = 9.894 Å and β = 117.60° (Zeitschrift für Kristallographie 149, 127, 1979; COD 8103530). The relaxed volume is 1.0% larger. In the measured cell, the relaxed fractional coordinates put every atom within 0.05 Å of its measured place."], "notes_on_the_results": {"notes": ["Relaxed K₃Mo₁₀O₃₀: space group C2/m, 43 atoms in the primitive cell, 14.21 Å³ per atom, 4.23 g/cm³", "Neighbours: K1 has 10 O (4 at 2.87, 2 at 2.95 and 4 at 3.32 Å) [2 more O at 3.73 Å]. K2 has 7 O at 2.70 to 2.94 Å [3 more O at 3.45 to 3.50 Å]. Mo1 has 6 O (2 at 1.71 to 1.72, 2 at 1.96 and 2 at 2.27 to 2.32 Å, the nearest two 105° apart) [MoO₆ octahedron, uneven bonds, angles 73 to 105°]. Mo2 and Mo3 have 6 O (5 at 1.70 to 2.04 and 1 at 2.33 to 2.37 Å) [MoO₆ octahedron, uneven bonds, angles 72 to 111°]. O1, O2 and O3 have 2 Mo at 1.88 to 1.90 Å (162 to 180° apart). O4 and O5 have 1 Mo at 1.71 to 1.72 Å and 1 K at 2.70 to 2.95 Å. O6, O7 and O8 have 3 Mo (2 at 1.90 to 1.97 and 1 at 2.27 to 2.33 Å, the nearest two 146 to 161° apart). O9 has 1 Mo at 1.70 Å and 2 K at 2.87 and 2.94 Å. O10 has 1 Mo at 1.70 Å and 2 K at 2.87 and 3.32 Å. O11 has 3 Mo (1 at 1.96, 1 at 2.04 and 1 at 2.37 Å, the nearest two 105° apart) and 1 K at 2.86 Å. The shortest Mo–Mo distance is 3.17 Å and K–Mo 3.90 Å.", "Formation energy: −2.084 eV per atom, from bcc K (space group Im-3m), bcc Mo (space group Im-3m) and O₂ molecules.", "Magnetism: no moments. No lower state came from starting with parallel or opposed spins.", "Band gap (vdW-DF-cx): none, so it is a metal. Its Fermi level lies about 1.2 eV above a gap of about 0.8 eV, with 3 electrons between them for every 43 atoms. The density of states at the Fermi level, averaged over about 0.1 eV, is 0.09 per eV per atom."]}, "run_times": {"this_calculation": ["The learned potential PET-MAD, first guess at the structure, which DFT may not use (43 atoms): 21 s on 4 vCPUs (AMD EPYC).", "VASP, vdW-DF-cx single point, 9 runs (43 atoms): from 5.0 min (30 k-points, light settings) to 17 min (100 k-points) on 32 vCPUs, summing to 77 min.", "The learned potential PET-OMat, finite-difference Hessian to precondition DFT's relaxation (43 atoms): 17 s on 4 vCPUs (AMD EPYC).", "VASP, vdW-DF-cx relaxation (43 atoms, 36 k-points, 6 steps): 35 min on 32 vCPUs (AMD EPYC).", "VASP, vdW-DF-cx single point with band energies (43 atoms, 100 k-points, bands at 79 k-points): 31 min on 32 vCPUs (AMD EPYC).", "Together these used 76 vCPU-hours."]}}